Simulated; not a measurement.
{"formula": "Cs6WP4", "space_group": "P6_3mc", "property": "relaxed structure and formation energy", "method": {"name": "r²SCAN+rVV10", "program": "dft"}, "notes": ["A learned potential took the relaxation's first steps, and DFT finished it. No distortion of lower symmetry was looked for, except any that an order of spins or orbitals brings, so the crystal may be unstable against one.", "The values with spin–orbit coupling rest on a further run, with no atom moved. All the others leave it out.", "The hull is built from a list of measured and predicted phases of these elements, in the same method. Most of those were relaxed by a learned potential and then loosely by DFT, which in a few left the potential's cell as it was.", "In our tests the cohesive energies of 22 transition metals missed by 0.4 eV per atom on average, and a compound carries its elements' errors in proportion.", "A label such as Cs1 counts that element's sites, in the structure's order.", "The formation energy is relative to bcc Cs, bcc W and black P (measured enthalpies usually start from red P or else from white P, which lies higher).", "Our list of phases has no other structure of this formula, so none was compared."], "caution": "Some of these results are doubtful; see the notes after them.", "values": {"formation_energy_eV_per_atom": -0.564, "energy_above_hull_meV_per_atom": 0, "cohesive_energy_eV_per_atom": 3.04, "band_gap_eV": 0.6, "gap_is_direct": false, "least_direct_gap_eV": 0.74, "density_g_per_cm3": 4.31, "volume_Å3_per_atom": 38.74, "magnetic_order": "none", "formation_energy_with_spin_orbit_eV_per_atom": -0.56, "band_gap_with_spin_orbit_eV": 0.6, "least_direct_gap_with_spin_orbit_eV": 0.74, "dimensions_of_bonding": 3, "is_polar": true, "nearest_neighbours_Å": {"W–P": 2.31, "Cs–P": 3.47}, "neighbours": {"Cs1": "4 P (1 at 3.47, 1 at 3.48 and 2 at 3.66 Å) [CsP₄, with angles of 65, 102, 110 and 138°]", "Cs2": "6 P at 3.58 to 4.04 Å, 1 W at 3.87 Å and 6 Cs (2 at 3.99, 2 at 4.08 and 2 at 4.12 Å)", "W": "4 P (1 at 2.31 and 3 at 2.32 Å) [WP₄ tetrahedron]", "P1": "1 W at 2.31 Å and 9 Cs (3 at 3.47, 3 at 3.75 and 3 at 4.04 Å)", "P2": "1 W at 2.32 Å and 7 Cs at 3.48 to 3.66 Å"}, "lowest_mixture_of_other_formulas": [{"formula": "Cs3P2", "space_group": "C2/c", "share_of_atoms": 0.909, "formation_energy_eV_per_atom": -0.523, "structure_is_by_analogy": true}, {"formula": "W", "share_of_atoms": 0.091}], "energy_above_that_mixture_meV_per_atom": -88}, "structure": {"cell": {"a": 10.654, "c": 8.671}, "sites": [["Cs", "6c", 0.1454, 0.8546, 0], ["Cs", "6c", 0.4623, 0.5377, 0.3095], ["W", "2b", "1/3", "2/3", 0.7097], ["P", "2b", "1/3", "2/3", 0.9756], ["P", "6c", 0.2139, 0.7861, 0.6261]], "relaxed_in": "r²SCAN+rVV10", "before_relaxation": {"source": "a calculated one from the Alexandria database", "space_group": "P6_3mc", "cell": {"a": 10.86, "c": 8.79}, "sites": [["Cs", "6c", 0.1472, 0.8528, 0], ["Cs", "6c", 0.4636, 0.5364, 0.3179], ["W", "2b", "1/3", "2/3", 0.7149], ["P", "2b", "1/3", "2/3", 0.9801], ["P", "6c", 0.2152, 0.7848, 0.6313]]}}, "notes_on_the_results": {"notes": ["With a gap as narrow as this crystal's, r²SCAN+rVV10 can put the wrong valley lowest, as it does in Ge.", "The relaxed crystal is itself among the listed phases, one built by analogy with a form of Na₆WP₄.", "No moments survive from a start with parallel spins.", "The band gap is indirect, from Γ to K. The least direct gap lies at a point near k = (0.2, 0.07, 0). Here k is in the reciprocal axes of the conventional cell.", "At its size, the gap in r²SCAN+rVV10 is typically 20 to 40% too narrow, by our tests, and can be under half the real one."], "on_the_method": {"known_error": "On compounds with a large volume per atom in our tests, it missed measured formation enthalpies by 0.06 eV per atom and volumes by 1.7% on average. Its competing phases and elements may have used any of our builds. Put on one zero, their energies agreed within 0.13 meV per atom in nine of ten, but about one magnetic run in fifty ended in another state."}}, "run_times": {"relaxation_and_ground_state": ["The learned potential PET-MAD, first guess at the structure, which DFT may not use (22 atoms): 13 s on 4 vCPUs (AMD EPYC).", "r²SCAN+rVV10 single point, 2 runs (22 atoms): 14 s (96 k-points) and 16 s (3×3×3 k-mesh, spin-polarised) on 16 vCPUs (AMD EPYC).", "r²SCAN+rVV10 single point (22 atoms, 3×3×3 k-mesh): 60 s on 4 vCPUs (Intel Xeon).", "r²SCAN+rVV10 relaxation, 2 runs (22 atoms): 15 s (80 k-points, 2 steps) and 16 s (36 k-points, 6 steps) on 16 vCPUs (AMD EPYC).", "r²SCAN+rVV10 single point with band energies, 2 runs (22 atoms, 36 k-points): 17 s (bands at 40 k-points) and 18 s (bands at 28 k-points) on 16 vCPUs (AMD EPYC).", "r²SCAN+rVV10+SOC single point with band energies (22 atoms, 3×3×3 k-mesh, bands at 12 k-points): 30 s on 16 vCPUs (AMD EPYC).", "Together these used 38 vCPU-minutes."]}}